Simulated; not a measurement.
{"formula": "RbNaTl2Cl8", "space_group": "I-4", "property": "electric field gradients and quadrupole couplings", "method": {"name": "r²SCAN+rVV10", "program": "dft", "known_error": "In our tests on 74 crystals, 83 quadrupole couplings of various elements lay typically 10% from the measured ones, and within 25% four times in five, though small ones can be far off."}, "notes": ["The gradients are for atoms at rest. Vzz is the tensor's principal value of largest size. A coupling is the size of eQVzz/h, for the isotope's tabulated quadrupole moment Q (Stone, IAEA, INDC(NDS)-0833, 2021). A site's number counts its element's sites in the structure's order.", "Spin–orbit coupling is left out, which can move the gradients at and beside Tl. In our tests it moved some heavy elements' by next to nothing, and Bi's in Bi₂Se₃ by over half.", "We haven't compared a gradient at Tl1 and Tl2 with measurement, so the known error doesn't cover it.", "The remaining notes are on the crystal's structure and ground state.", "The gap of a halide in r²SCAN+rVV10 is typically 25 to 35% too narrow, by our tests."], "values": {"sites": {"Rb": {"Vzz_1e21_V_per_m2": -0.23, "asymmetry": 0.0, "isotope": "87Rb", "quadrupole_coupling_size_MHz": 0.743, "highest_NQR_line_MHz": 0.371}, "Na": {"Vzz_1e21_V_per_m2": 0.175, "asymmetry": 0.0, "isotope": "23Na", "quadrupole_coupling_size_MHz": 0.44, "highest_NQR_line_MHz": 0.22}, "Tl1": {"Vzz_1e21_V_per_m2": 1.57, "asymmetry": 0.0}, "Tl2": {"Vzz_1e21_V_per_m2": 14.9, "asymmetry": 0.0}, "Cl1": {"Vzz_1e21_V_per_m2": 20.6, "asymmetry": 0.04, "Vzz_axis": "towards a neighbouring Tl", "isotope": "35Cl", "quadrupole_coupling_size_MHz": 40.8, "highest_NQR_line_MHz": 20.4}, "Cl2": {"Vzz_1e21_V_per_m2": 20.4, "asymmetry": 0.13, "Vzz_axis": "towards a neighbouring Tl", "isotope": "35Cl", "quadrupole_coupling_size_MHz": 40.3, "highest_NQR_line_MHz": 20.2}}}, "structure": {"cell": {"a": 6.801, "c": 14.957}, "sites": [["Rb", "2a", 0, 0, 0], ["Na", "2c", 0, 0.5, 0.25], ["Tl", "2b", 0, 0, 0.5], ["Tl", "2d", 0, 0.5, 0.75], ["Cl", "8g", 0.1655, 0.2473, 0.4065], ["Cl", "8g", 0.1857, 0.7543, 0.8316]], "relaxed_in": "r²SCAN+rVV10", "starting_structure": "a calculated one from the Alexandria database"}, "ground_state": {"method": "r²SCAN+rVV10", "program": "dft", "energy_above_hull_meV_per_atom": 26, "magnetic_order": "none"}, "notes_on_the_results": {"notes": ["By Löwdin's projections, Cl1's p orbital along the axis of Vzz holds 1.60 electrons, and the two across it 1.93 each on average; Cl2's p orbital along the axis of Vzz holds 1.60 electrons, and the two across it 1.93 each on average. These counts move charge from anions to cations, so they compare only between sites with like neighbours, and to about 0.03 electron. In our tests such counts followed large changes of a gradient, but not always those of about 10%."]}, "run_times": {"this_property": ["r²SCAN+rVV10 single point with electric field gradients (12 atoms, 128 k-points): 46 s on 4 vCPUs (Intel Xeon).", "r²SCAN+rVV10 single point (12 atoms, 128 k-points): 54 s on 4 vCPUs (Intel Xeon).", "Together these used 6.7 vCPU-minutes."]}}